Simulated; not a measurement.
{"formula": "AlP", "space_group": "F-43m", "property": "point defect", "of": {"defect": "interstitial Al"}, "method": {"name": "r²SCAN supercell at one k-point, searched from several starting structures in PBEsol, corrected for its size, and set against HSE06's band edges, with the energies of the states that are stable or nearly so from a larger supercell of 128 atoms", "program": "VASP 6.6.1, with our DFT code for the band edges and the permittivity, and pydefect 0.10.1 for the correction", "known_error": "This sort of defect wasn't checked systematically, but donors' levels deeper than 0.1 eV were 0.4 eV from measured ones on average, and anion vacancies' 0.6 eV; formation energies were 0.5 eV off for Schottky and Frenkel pairs, nearly all in halides, and a like calculation of neutral oxygen vacancies was 0.8 eV off; those tests had no larger supercell."}, "notes": ["Charges from +3 to −1 were calculated, in a supercell of 54 atoms whose images lie 11.6 Å apart. There, at one mean-value k-point, away from Γ, VASP relaxed twelve defect structures with PBEsol, and then, with r²SCAN, the best at each charge that the defect held. A relaxation stops, often at its first step in the second functional, once it is predicted to gain under 4 meV more in the first or 8 meV in the second, and that gain is counted. One that runs out of steps may have up to 50 meV left. The size correction (after Kumagai and Oba) uses a static permittivity of 9.5.", "The remaining notes are on the crystal's structure and ground state.", "The gap in r²SCAN is typically 20 to 30% too narrow, by our tests."], "caution": "Some of these results are doubtful; see the notes after them.", "values": {"host_band_gap_eV": 2.29, "stable_charges": null, "transition_levels": [{"charges": "+3/+2", "above_valence_band_eV": null, "below_conduction_band_eV": null}, {"charges": "+2/+1", "above_valence_band_eV": null, "below_conduction_band_eV": null}, {"charges": "+1/0", "above_valence_band_eV": 2.24, "below_conduction_band_eV": 0.05, "kind": "shallow donor"}], "formation_energy_with_fermi_level_at_valence_band_top_eV": {"+3": -0.81, "+2": null, "+1": 1.92, "0": 4.16}, "formation_energy_with_fermi_level_in_mid_gap_eV": null, "growth_for_these_energies": {"favours_the_defect": "most", "chemical_potentials_from_elements_at_0_K_eV": {"Al": 0.0}, "in_equilibrium_with": ["elemental Al"]}, "opposite_growth": {"chemical_potentials_from_elements_at_0_K_eV": {"Al": -1.49}, "in_equilibrium_with": ["elemental P"], "adds_to_formation_energy_eV": 1.49}, "unpaired_electrons": {"+3": 0, "+2": 1, "+1": 0}}, "structure": {"cell": {"a": 5.479}, "sites": [["Al", "4a", 0, 0, 0], ["P", "4c", 0.25, 0.25, 0.25]], "relaxed_in": "r²SCAN", "starting_structure": "a measured one from the Crystallography Open Database"}, "ground_state": {"method": "r²SCAN", "program": "our DFT code", "energy_above_hull_meV_per_atom": 0, "magnetic_order": "none"}, "notes_on_the_results": {"notes": ["Aligned by the mean electrostatic potential, HSE06's valence-band top lies 0.32 eV below r²SCAN's, and its conduction-band bottom 0.04 eV above r²SCAN's, whose gap is 1.93 eV with the supercell's settings. Unless it is said below, a deep level stays put while those edges move, so its depth changes by that edge's shift.", "With r²SCAN, VASP also relaxed the states that are stable or nearly so in a larger supercell, of 128 atoms whose images lie 15.5 Å apart, and corrected them likewise. That changed their energies by −0.15 eV at +3, +0.08 eV at +2, −0.34 eV at +2 with the electron trapped and −0.06 eV at +1. The results include those changes, while the structures, the relaxation that follows a capture and any other state's energy are the first cell's. Counting from the valence-band top, the first cell alone gave (+3/+2) at 1.06 eV; (+2/+1) at 1.58 eV; (+1/0) shallow, about 0.05 eV from the conduction-band bottom by a hydrogen-like model. Not all of that is settled. A still larger cell might move the formation energy by up to as much again, either way.", "The charges' crossing (+3/+1) lies 1.36 eV above the valence-band top. The level (+1/0) is shallow: no deeper state of its electron was found by a search that began in PBEsol, and a hydrogen-like model with a calculated band mass of 0.33 free-electron masses binds it by roughly 0.05 eV.", "At a charge of +3, it has 4 P at 2.34 Å. At a charge of +1, it has 4 Al at 2.55 Å and 6 P at 2.68 to 2.78 Å. At a charge of +2 the defect has the localised electron. 33% of its orbital is on one Al, with 16% in all on two more Al and 15% in all on two P, up to 4.8 Å away. The first Al's 4 bonds to P, of 2.34 Å, lengthen by between 0.12 and 0.15 Å.", "The following capture's numbers are only for information, and aren't settled, since the energy of one of its two charges isn't. At a charge of +2 the defect can capture a hole from the valence-band top, which frees 1.09 eV. The atoms then move, by 1.6 amu^½ Å in mass-weighted distance, and give 0.87 eV to phonons, so the emission peaks at 0.23 eV. Of that relaxation, 0.14 eV is the correction for the cell's size, mostly for the ions' polarisation beyond it. The motion and its forces are only those within the cell. By the forces that set off that motion, the phonons' mean energy is 52 meV, and so the Huang–Rhys factor is 17. That makes the band 0.50 eV wide at half its height in the cold, and 0.57 eV at 300 K. The two states' parabolas cross 0.01 eV up, which is the classical barrier to capture without light. Any error in HSE06's gap passes into these energies.", "At a charge of +2 the electron is loosely trapped. In our tests such ones came out up to 1.1 eV deeper than in HSE06, so that charge's energy and levels aren't settled. That charge may be the lowest in mid-gap, so the energy there isn't settled.", "These numbers aren't settled, and are only for information. The charges that came out stable are +3, +2, +1 and 0. With the Fermi level at the valence-band top, the formation energy came out at 0.29 eV at a charge of +2. A localised carrier's energy is from an orbital of the distorted cell without it, and moves with its band edge from r²SCAN to HSE06. Counted from the valence-band top, the runs put the level (+3/+2) at 1.09 eV and the level (+2/+1) at 1.63 eV. In mid-gap the formation energy came out at 2.58 eV.", "With the Fermi level less than 0.27 eV above the valence-band top its energy is below zero, so it would form until it had pushed the Fermi level back.", "The size correction reaches 2.2 eV in the first supercell, so the energy at a charge of +3 is less sure. Only the nearest neighbours are listed, so longer bonds may be left out."]}, "run_times": {"this_property": ["Our DFT code, r²SCAN single point (2 atoms, 6×6×6 k-mesh): 3 s on 4 vCPUs (Intel Xeon).", "Our DFT code, HSE06 single point with band energies (2 atoms, 6×6×6 k-mesh, bands at 2 k-points): 7 s on 16 vCPUs (Intel Xeon).", "Our DFT code, r²SCAN single point with band energies (2 atoms, 432 k-points, bands at 4 k-points): 3 s on 4 vCPUs (Intel Xeon).", "Our DFT code, r²SCAN DFPT Γ-point phonons, permittivity and Born charges with their ground state (2 atoms, 6×6×6 k-mesh, 6×6×6 k-mesh for the density and further k-points of its own for the field's response): 7 s on 4 vCPUs (Intel Xeon).", "pydefect, finite-size charge corrections, 22 runs: 2 to 3 s each on 4 vCPUs, summing to 48 s.", "Its runs, timed or not, include those on the perfect crystal, and any on an element, but not those behind its hull of competing phases."]}}